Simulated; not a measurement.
{"film": "amorphous In–Zn oxide (In:Zn = 2:1)", "defect": "one H in an oxygen vacancy", "method": "Plane-wave PAW DFT in VASP 6.6.1, with the potentials In_d, Ga_d_GW, Zn, O and H, at 450 eV, in a periodic amorphous cell of about 72 metal atoms, made self-consistent at the one k-point (¼, ¼, ¼). Each run begins with a rough one in PBEsol, which in a charged cell gives a BRMIX warning, as it starts from neutral atoms. Every run is a single point at a structure that r²SCAN relaxed in our DFT code, in a cell that a learned potential had quenched. A defect's structure is a minimum from a search about one site. It needn't be the lowest there, nor its charge the stable one. The cell has one defect for about 100 O, and a uniform background cancels any charge. Its O are matched to the perfect film's by the least movement, which also names any vacant site, and a distance from the defect is from the nearest of that site and its H. r²SCAN and LAK are meta-GGAs, and HSE06 is a screened hybrid. A quadrupole coupling, as NMR sees it, is C_Q = eQV_zz/h, where V_zz is the largest principal value in size of the electric field gradient at the nucleus, with the atoms at rest and no spin. η is that tensor's asymmetry, from 0 to 1, and near 1 the sign of C_Q means little. Q is 2.85783 for ²H, −25.58 for ¹⁷O, 772 for ¹¹⁵In, 107 for ⁷¹Ga and 122 for ⁶⁷Zn, in mb (Pyykkö, Mol. Phys. 116, 1328, 2018), the last good to 8%. The cores are frozen, so their polarisation is left out. The atoms described are any H, any hydroxyl's O, the nearest metal to any H on metal and, where electrons are trapped, the nearby metal or pair of metals whose spheres gain most s electrons in r²SCAN. Beside an H, those must also match the metals that hold the electrons in our DFT code. If that leaves no O or no metal, the most changed one is added, which is that within 4 Å whose 1s level the defect moves most, up or down. In, Ga and Zn count as bonded to O within 2.65, 2.35 and 2.5 Å, and to H within 2.45, 2.2 and 2.25, and H to O within 1.3.", "film's_making": "The film is modelled by 8 cubic, periodic and stoichiometric cells of 168 atoms, with no surface and no hydrogen of their own. A learned potential cooled each from a melt, at 30 K/ps from 1,900 to 700 K, at no pressure. Most compositions were cooled more slowly, but those like this one then tend to crystallise. r²SCAN relaxed the cells to zero pressure, though a cube keeps a shear stress of about 1 GPa, and aged them: it put a vacancy (neutral, and +2) or a proton at each O, or a hydride beside each metal atom, relaxed, undid that and relaxed again, and kept any form that was over 0.04 eV lower with no O–O or metal–metal bond. A wider search can still find lower ones. A sputtered or ALD film isn't made so, and its structure may differ.", "known_errors": "Against PySCF's r²SCAN with all electrons in 11 small molecules, the gradients at In, Ga and Zn were on average 10 to 12% too small with the usual potentials, and 2 to 4% with semicore ones, which free the next s and p shells. With either they were about 4% too small at O, and 3% too large at H. In four cells of amorphous InGaZnO₄, semicore potentials raised In's by 10%, Ga's by 9% and Zn's by 4%. No value here is corrected for that. In five defects' cells with the usual potentials, a cutoff of 600 eV or four k-points moved an element's in r²SCAN by under 1% on average. No larger cell was tried, and no second code has repeated a film.", "lab_check": "Against seven measured couplings of Zn, Ga and O in crystalline oxides and hydroxides, r²SCAN's median miss was 20%, which misses our bar of 15%, LAK's 20% and HSE06's 18%. r²SCAN's were 20 to 26% too small at three Ga, 43% at the one Zn, and up to 17% too large at three O. With semicore potentials, which we tried afterwards, its median miss was 18%. We found none at In or H, or in a film.", "series": "Quadrupole couplings: single H atoms in oxygen vacancies in amorphous In–Zn oxide (In:Zn = 2:1)", "cell": {"name": "cell 1, site 108", "atoms_with_no_defect": "In48 Zn24 O96", "side_Å": 13.05, "film's_density_g/cm³": 6.48}, "charge": "+1", "hydrogen_is": "H on metal", "metals_about_the_vacant_site_in_the_perfect_film": "In2Zn2", "atoms_within_4_Å_of_the_defect_or_described_below,_by_their_numbers_in_this_cell,_xyz_in_Å": "the vacant site: 0.46 -0.05 0.54; H 167: 0.00 0.00 0.00; Zn 66: -1.42 0.97 0.20; In 45: 0.86 -1.33 -1.04; O 93: 2.65 -0.45 -0.49; In 30: 2.55 1.42 0.35; Zn 69: 0.62 -1.46 2.67; O 160: 1.51 2.15 1.91; O 164: -0.60 2.67 -0.69; O 165: -0.91 -2.50 -1.06; O 150: -2.73 -0.38 0.97; O 97: -1.13 2.03 1.92; Zn 55: -2.17 -2.11 0.31; O 157: -1.04 -2.22 2.07; O 88: 2.20 -2.19 1.93; O 130: 0.33 -0.98 -3.11; Zn 51: 0.11 1.54 3.39; Zn 65: 0.11 3.31 1.03; Zn 56: 0.71 2.65 -2.07; O 132: 0.04 -0.29 4.02; O 120: -3.02 1.39 -1.24; In 19: 3.95 -1.35 0.94; O 84: 1.86 -3.26 -0.98; O 92: 4.18 0.83 1.52; O 143: 2.49 2.98 -0.98", "nuclei": [{"nucleus": "²H of atom 167", "is": "an H on metal", "neighbours_(and_how_many_O_each_metal_has)": "Zn at 1.74 Å (4 O), In at 1.89 Å (4 O); nearest O at 2.73 and 2.82 Å", "C_Q_MHz": {"r²SCAN": 0.063, "LAK": 0.065, "HSE06": 0.065}, "η": {"r²SCAN": 0.16, "LAK": 0.16, "HSE06": 0.16}}, {"nucleus": "¹⁷O of atom 93", "is": "the most changed O within 4 Å", "neighbours_(and_how_many_O_each_metal_has)": "In at 2.05 Å (4 O), In at 2.07 Å (4 O), In at 2.14 Å (6 O)", "from_the_defect_Å": 2.45, "in_the_perfect_film": "In at 2.09 Å (5 O), In at 2.12 Å (5 O), In at 2.13 Å (6 O)", "moved_from_there_Å": 0.29, "in_the_perfect_film_in_r²SCAN": {"C_Q_MHz": 3.68, "η": 0.18}, "C_Q_MHz": {"r²SCAN": 4.56, "LAK": 4.19, "HSE06": 4.81}, "η": {"r²SCAN": 0.27, "LAK": 0.28, "HSE06": 0.27}}, {"nucleus": "⁶⁷Zn of atom 66", "is": "the nearest metal to an H on metal", "neighbours": "O at 2.03, 2.04, 2.08 and 2.20 Å; H at 1.74 Å; nearest metal Zn at 2.87 Å", "from_the_defect_Å": 1.74, "in_the_perfect_film": "O at 1.95, 1.96, 1.99 and 2.05 Å; nearest metal Zn at 2.84 Å", "moved_from_there_Å": 0.33, "in_the_perfect_film_in_r²SCAN": {"C_Q_MHz": 17.0, "η": 0.77}, "C_Q_MHz": {"r²SCAN": -15.6, "LAK": -15.8, "HSE06": -16.1}, "η": {"r²SCAN": 0.53, "LAK": 0.5, "HSE06": 0.48}}], "other_atoms_within_4_Å": {"columns": "the atom (and its neighbours), its distance from the defect in Å, C_Q in MHz in the perfect film in r²SCAN, the same here in r²SCAN, LAK and HSE06, and η here in r²SCAN", "rows": ["In 45 (4 O and 1 H, was 5 O) 1.89 -244 267 263 280 0.82", "In 30 (4 O, was 5 O) 2.55 -212 337 334 354 0.33", "Zn 69 (3 O, was 4 O) 2.56 -14.3 53.7 54.6 54.3 0.30", "O 160 (In2Zn2) 2.80 -2.14 -2.50 -2.34 -2.69 0.71", "O 164 (InZn3) 2.82 -2.46 -2.50 -2.40 -2.62 0.38", "O 165 (In2Zn2) 2.86 -1.49 -1.26 -1.18 -1.26 0.81", "O 150 (InZn3) 2.92 -1.54 -1.68 -1.61 -1.73 0.59", "O 97 (InZn3) 2.97 -0.86 0.78 0.75 -0.89 0.76", "Zn 55 (4 O) 3.04 19.2 22.6 23.2 23.3 0.96", "O 157 (In2Zn2) 3.05 2.55 2.65 2.48 2.77 0.09", "O 88 (In2Zn2) 3.09 1.44 -2.05 -1.91 -2.14 0.84", "O 130 (In4) 3.28 -2.51 -2.29 -2.20 -2.38 0.60", "Zn 51 (5 O) 3.29 21.3 18.5 19.0 19.0 0.57", "Zn 65 (4 O) 3.42 30.6 31.7 32.1 32.2 0.63", "Zn 56 (4 O) 3.43 -21.4 -24.9 -25.4 -26.2 0.34", "O 132 (InZn2) 3.52 4.26 4.78 4.49 5.02 0.47", "O 120 (In2Zn2) 3.55 3.43 2.79 2.62 2.93 0.08", "In 19 (6 O) 3.75 -247 -230 -230 -242 0.41", "O 84 (In3Zn) 3.82 2.87 3.01 2.79 3.19 0.14", "O 92 (In4) 3.94 3.04 3.30 3.11 3.47 0.27", "O 143 (In2Zn2) 3.95 1.73 1.98 1.90 2.05 0.76"]}, "run_times": ["r²SCAN ground state, with core levels and field gradients, in VASP, 2 runs (168 atoms): 677 to 815 s each on 16 vCPUs (AMD EPYC).", "LAK ground state, with core levels and field gradients, in VASP (168 atoms): 659 s on 16 vCPUs (Intel Xeon).", "HSE06 ground state, with core levels and field gradients, in VASP (168 atoms): 3,375 s on 16 vCPUs (AMD EPYC)."]}